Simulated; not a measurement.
{"formula": "Zr3AlN", "space_group": "Cmcm", "property": "phonon-limited electrical resistivity", "method": {"name": "Harmonic phonons and their coupling to the electrons by linear response in r²SCAN, without spin–orbit coupling, and then the Boltzmann equation, whose result our own script scales to the converged plasma energy", "program": "dft", "known_error": "In our tests it gave 0.35 to 1.6 times the measured resistivities of 37 compounds, and typically 0.85 times."}, "notes": ["The mesh of phonons stands for a supercell 12 Å wide. The electrons' smearing of 0.4 eV, with which the phonons were calculated, can hide a weak charge-density wave. For the sums over the Fermi surface, the phonons and their coupling were interpolated onto a much denser mesh.", "The resistivity that is given without an axis is the inverse of the conductivity's mean over directions, the mean free path is a mean too, and the plasma energy a root mean square.", "In our tests on 20 superconductors, λ in r²SCAN was typically 1.5 times the value inferred from experiment."], "caution": "Some of these results are doubtful; see the notes after them.", "values": {"resistivity_300K_microohm_cm": 32, "resistivity_by_axis_300K_microohm_cm": {"a": 16, "b": 120, "c": 44}, "resistivity_rise_300K_percent_per_K": 0.39, "resistivity_77K_microohm_cm": 3.8, "resistivity_of_8nm_wire_along_best_of_three_axes_300K_microohm_cm": 22, "current_weighted_mean_free_path_300K_nm": 5.1, "drude_lifetime_300K_fs": 11, "electronic_thermal_conductivity_by_wiedemann_franz_300K_W_per_m_K": 23, "plasma_energy_eV": 3.7, "plasma_energy_by_axis_eV": {"a": 5.3, "b": 1.8, "c": 3.1}, "root_mean_square_fermi_speed_1e6_m_per_s": 0.42, "states_of_both_spins_at_fermi_level_per_eV_per_atom": 0.53, "electron_phonon_coupling_lambda": 0.37, "transport_electron_phonon_coupling": 0.41, "phonon_energy_below_which_half_of_the_transport_coupling_lies_meV": 21, "phonon_energy_below_which_half_of_the_resistivity_at_77K_lies_meV": 18}, "structure": {"cell": {"a": 3.37, "b": 11.54, "c": 8.996}, "sites": [["Zr", "4c", 0, 0.0451, 0.25], ["Zr", "8f", 0, 0.3733, 0.0422], ["Al", "4c", 0, 0.7474, 0.25], ["N", "4a", 0, 0, 0]], "relaxed_in": "r²SCAN", "starting_structure": "a calculated one from the Materials Project"}, "ground_state": {"method": "r²SCAN", "program": "dft", "energy_above_hull_meV_per_atom": 0, "magnetic_order": "none"}, "notes_on_the_results": {"notes": ["In μΩ cm, the resistivity is 1207 times the transport coupling, λ_tr, over the square of the plasma energy in eV, times 0.91 for how fully 300 K excites the phonons, and times 0.98 for the rest: the current favours the states that scatter least, and the bands change within kT of the Fermi level. The rise with temperature and the value at 77 K are by Ziman's formula, which at 77 K lay 10 to 80% above the full Boltzmann equation in our tests.", "The wire is a square one along a, the best of three directions at right angles, whose walls scatter every electron diffusely. Wires in other directions may differ: in our two tests on cubic metals, they gave up to 7% more in NiAl, and about twice as much in ReO₃.", "The mean free path isn't scaled to the converged plasma energy, and its convergence with the mesh for the Fermi surface wasn't checked. With an eighth of the points on the mesh for the Fermi surface, the resistivity comes out within 1%, and the wire's differs by 4%. The full mesh's density of states is within 3% of the converged one. The phonons' own mesh wasn't refined. At q = (0, 0, 0.5), q = (0, 1, 0), q = (0.5, 0.5, 0) and q = (0.5, 0.5, 0.5) in the reciprocal axes of the cell that is given, where a distortion would double the primitive cell, the phonons are merely interpolated, so an instability there could be missed."]}, "run_times": {"this_property": ["r²SCAN single point, 2 runs (10 atoms): 7 s (81 k-points) and 21 s (576 k-points) on 4 vCPUs (AMD EPYC).", "r²SCAN relaxation (10 atoms, 288 k-points, 3 steps): 11 s on 16 vCPUs (AMD EPYC).", "r²SCAN DFPT electron–phonon coupling with its ground state, Boltzmann resistivity and Eliashberg equations (10 atoms, 270 k-points, 10-point q-mesh, 5,120-point fine k- and q-mesh): 79 min on 60 vCPUs (Intel Xeon).", "Together these used 80 vCPU-hours."]}}